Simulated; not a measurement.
{"formula": "Mg5O(OH)8", "space_group": "P-3m1", "property": "Bader charges", "method": {"name": "r²SCAN+rVV10, with Bader's analysis of the density", "program": "our DFT code", "known_error": "In our tests on over 100 crystals, our DFT code's and VASP's mean charges of an element differed by 0.01 e in the median, and by about 0.3 e at most, in perchlorates, where our DFT code's match a calculation with all the electrons."}, "notes": ["Sites are numbered by element in the order of the structure's list, and are given only where an element's atoms differ by 0.05 e or more.", "A Bader charge is not an oxidation state: in a salt it's usually smaller, and in an alloy it also counts how the atoms share the space.", "Our own script averages the atoms' charges, and gives any maximum of the density on a bond between two like atoms of a non-metal or metalloid to those atoms.", "The remaining notes are on the crystal's structure and ground state.", "The gap in r²SCAN+rVV10 is typically 20 to 30% too narrow, by our tests."], "values": {"mean_charges_e": {"Mg": 1.76, "O": -1.48, "H": 0.56}, "charges_of_unlike_sites_e": {"O1": -1.72, "O2": -1.45, "O3": -1.44, "O4": -1.45, "O5": -1.45}, "mean_basin_volumes_Å3": {"Mg": 4.6, "O": 15.2, "H": 2.1}}, "structure": {"cell": {"a": 3.101, "c": 21.171}, "sites": [["Mg", "1a", 0, 0, 0], ["Mg", "2c", 0, 0, 0.2188], ["Mg", "2d", "1/3", "2/3", 0.4431], ["O", "1b", 0, 0, 0.5], ["O", "2d", "1/3", "2/3", 0.0494], ["O", "2d", "1/3", "2/3", 0.268], ["O", "2d", "1/3", "2/3", 0.606], ["O", "2d", "1/3", "2/3", 0.8306], ["H", "2d", "1/3", "2/3", 0.0947], ["H", "2d", "1/3", "2/3", 0.3133], ["H", "2d", "1/3", "2/3", 0.6514], ["H", "2d", "1/3", "2/3", 0.876]], "relaxed_in": "r²SCAN+rVV10", "starting_structure": "a calculated one from the Materials Project"}, "ground_state": {"method": "r²SCAN+rVV10", "program": "our DFT code", "energy_above_hull_meV_per_atom": 10, "magnetic_order": "none"}, "run_times": {"this_property": ["Our DFT code, r²SCAN+rVV10 single point with Bader charges (22 atoms, 288 k-points): 6 s on 16 vCPUs (Intel Xeon)."]}}